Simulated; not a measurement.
{"fragment": "CH3N(CH3)CHCH2", "formula": "C4H9N", "face": "Ni₂Al₃(10-11)", "about": "Part of a network of reactions for the thermal atomic layer deposition of Ni2Al3 on itself. The slab was cut from the crystal at rev-vdW-DF2's lattice (a = 4.023, c = 4.895 Å), and is 8.5 Å thick, with its lowest 56% of atoms held and Al outermost. In rev-vdW-DF2 it had the lowest surface energy of 27 endings of 9 low-index faces that aren't polar, each in its smallest cell, at chemical potentials midway between those of the film's equilibria with its two neighbouring solids. In rev-vdW-DF2's tests of this slab with Cl, CO and an adatom, a finer k-mesh than the energies' moved an energy of adsorption by up to 0.01 eV (0.9%), a wider cell (where the site was the same) by 0.01 eV (0.9%), and more held layers by 0.04 eV (2.9%), where the percentages are of those energies' mean size.", "method": "Plane-wave PAW DFT. rev-vdW-DF2 made the structures and vibrations, from starts that learned potentials proposed, and r²SCAN+rVV10, optB88-vdW and RPBE are single points on those structures. optB88-vdW is close kin to rev-vdW-DF2, so their agreement shows little, and RPBE has no dispersion, so it binds large fragments too weakly. A star marks what is adsorbed. Each fragment is alone in its cell on a clean face, where a film that grows is crowded and rough. Energies are electronic, with no zero-point energy unless they say so. The slab is Al60Ni30, with its lowest 50 atoms held, in a cell of 1.21 nm² by 25 Å, with a dipole correction. Its k-mesh is 2×2 shifted for structures and 3×3 for energies, which are extrapolated from a Gaussian smearing of 0.2 eV. Each energy had a search for lower electronic states. rev-vdW-DF2's also tested for a magnet, and the other methods have spin only where it found one. Free molecules and solids were relaxed in rev-vdW-DF2 too, in cells and meshes of their own, and each method has one cutoff for them and the slab. Atoms count as bonded within 1.22 times the sum of their covalent radii plus 0.1 Å, and hollows of different stacking aren't told apart. Wavenumbers are with the slab held still, so by the reduced mass the stretch of a bond to one of its atoms is too low, by up to about half where that atom is much the lighter.", "search": "The learned potential PET-MAD relaxed 112 starts, which were made by docking it at random sites. It then tried 96 changes to the lowest. Another learned potential relaxed 144 more starts. DFT relaxed 3 of the proposed structures.", "known_errors": ["Against 9 binding energies of H, O and small molecules on Ru, Rh and Ir, derived from measurements, the mean absolute error was 0.33 eV (29% of the mean size) in rev-vdW-DF2, 0.49 (43%) in r²SCAN+rVV10, 0.33 (29%) in optB88-vdW and 0.29 (25%) in RPBE. In rev-vdW-DF2, all of them were too strong. RPBE's error is mostly that of NH₃ and two alkanes, which it binds too weakly or not at all. In rev-vdW-DF2, 7 differences between them of over 0.2 eV (0.61 on average) were 25% off, and 100% had the right sign. So rev-vdW-DF2 missed our pass mark (0.2 eV and 25%, with differences under 50% off and 85% right in sign). Trends between faces are barely tested. No measured case had a halogen, a precursor or a large ligand, or was on Mo or a compound.", "A random 75 early fragments were searched again, about three times as hard and from another seed. In rev-vdW-DF2 that found a state over 0.1 eV lower (3% of a mean formation energy) in 6 of them, by at most 0.8 eV. The larger ones among them had had about 50 to 65 starts on PET-MAD, where later ones have 112."], "adsorption_energy_eV": {"reaction": "CH3N(CH3)CHCH2(g) → CH3N(CH3)CHCH2*", "rev-vdW-DF2": -2.22, "r²SCAN+rVV10": -2.39, "optB88-vdW": -2.3, "RPBE": -1.12, "range": "1.27 eV, 63% of their mean size (0.17 eV without RPBE)", "signs": "agree"}, "formation_energy_eV": {"reaction": "4 CH4(g) + NH3(g) → CH3N(CH3)CHCH2* + 5 H2(g)", "rev-vdW-DF2": 2.2, "r²SCAN+rVV10": 2.58, "optB88-vdW": 2.07, "RPBE": 3.93, "range": "1.86 eV, 69% of their mean size (0.51 eV without RPBE)", "signs": "agree"}, "desorption": {"about": "Whole, by detailed balance with an ideal gas, assuming that every collision sticks with no barrier, on 15 sites a nm². It may react sooner. The adsorbate's atoms vibrate harmonically on a rigid slab, with imaginary modes and those under 50 cm⁻¹ raised to that, which understates the entropy of what is loosely bound.", "°C": [200, 300, 400], "rev-vdW-DF2_zero_point_change_on_adsorbing_eV": 0.03, "free_energy_of_adsorption_at_10_Pa_eV": {"rev-vdW-DF2": [-0.74, -0.44, -0.13], "r²SCAN+rVV10": [-0.92, -0.61, -0.31], "optB88-vdW": [-0.83, -0.52, -0.22], "RPBE": [0.35, 0.66, 0.96]}, "log10_rate_constant_per_s": {"rev-vdW-DF2": [-3.9, 0.1, 2.9], "r²SCAN+rVV10": [-5.8, -1.5, 1.6], "optB88-vdW": [-4.8, -0.6, 2.3], "RPBE": [7.7, 9.7, 11.1], "range": [13.5, 11.2, 9.5], "range_without_RPBE": [1.9, 1.6, 1.3]}}, "in_rev-vdW-DF2": {"bonded": "C to 1 Al (×2); N to 1 Al", "bonds_to_the_slab_Å": {"C1–Al(s)": [2.04], "C4–Al(s)": [2.07], "N6–Al(s)": [2.11]}, "own_bonds_Å": {"C1–C4": 1.54, "C4–N6": 1.55, "N6–C7": 1.49, "N6–C11": 1.48}, "bader_charge_e": -1.5, "bader_charges_e": {"C1": -0.62, "C4": -0.34, "N6": -1.11, "C7": 0.28, "C11": 0.29}, "work_function_eV": {"clean": 3.87, "with_it": 3.38}, "largest_move_of_a_slab_atom_Å": 0.31, "wavenumbers_cm-1": "86 122 164 213 224 282 304 347 384 447 467 479 557 592 725 893 947 972 990 1069 1079 1094 1154 1159 1193 1317 1370 1378 1405 1421 1428 1437 1451 2881 2910 2911 2921 2949 2982 2999 3009 3018", "poses_and_their_eV_above_it_on_the_structures_mesh": [["C to 1 Al (×2); N to 1 Al", 0.0], ["C to 1 Al (×2); N to 1 Al", 0.32], ["C to 1 Al (×2); N to 1 Al", 0.44]], "structure_Å": "C1 0.00 0.00 2.12; H2 0.26 -1.01 2.48; H3 0.45 0.70 2.84; C4 -1.54 0.04 2.06; H5 -1.97 -0.52 2.91; N6 -2.20 1.43 2.14; C7 -3.53 1.26 2.78; H8 -4.09 2.21 2.73; H9 -4.09 0.48 2.25; H10 -3.40 0.96 3.83; C11 -1.44 2.39 2.98; H12 -0.46 2.61 2.53; H13 -1.30 1.98 3.99; H14 -2.00 3.34 3.03; Al(s) 0.80 0.10 0.24; Al(s) -1.99 -0.74 0.20; Al(s) -2.49 2.11 0.16"}, "run_times": ["a search for a fragment's poses with the learned potential PET-MAD (104 atoms): 430 s on 16 vCPUs (AMD EPYC).", "relaxations with a learned potential, and not DFT (104 atoms): 33 s on one shared H100.", "rev-vdW-DF2 relaxation of a slab, 4 runs (90 to 104 atoms): 31 to 95 s each on 16 vCPUs (AMD EPYC, Intel Xeon).", "rev-vdW-DF2 single point on a slab, with a search for lower electronic states, 3 runs (90 to 104 atoms): 43 to 650 s each on 16 vCPUs (AMD EPYC, Intel Xeon).", "r²SCAN+rVV10 single point on a slab, with a search for lower electronic states, 2 runs (90 to 104 atoms): 135 to 213 s each on 16 vCPUs (AMD EPYC, Intel Xeon).", "optB88-vdW single point on a slab, with a search for lower electronic states, 2 runs (90 to 104 atoms): 32 to 85 s each on 16 vCPUs (AMD EPYC, Intel Xeon).", "RPBE single point on a slab, with a search for lower electronic states, 2 runs (90 to 104 atoms): 42 to 69 s each on 16 vCPUs (AMD EPYC, Intel Xeon).", "rev-vdW-DF2 force constants of an adsorbate by finite differences in the DFT code, 3 runs (104 atoms): 496 to 805 s each on 16 vCPUs (AMD EPYC, Intel Xeon)."]}